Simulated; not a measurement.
{"formula": "C2H2Cs2N10", "space_group": "P2_12_12_1", "property": "refractive index and optical absorption", "method": {"name": "r²SCAN+rVV10 by independent particles, moved to HSE06's gap, without excitons, local fields, phonons or spin–orbit coupling", "program": "dft", "known_error": "In our tests on 54 crystals with direct gaps over 1.2 eV, it missed the refractive index measured below the gap by 3% on average, while Abbe numbers were about a quarter too high, and absorption near the edge was often only half the measured."}, "notes": ["Coordinates of k are in the reciprocal axes of the conventional cell.", "The remaining notes are on the crystal's structure and ground state.", "The gap in r²SCAN+rVV10 is typically 20 to 30% too narrow, by our tests."], "values": {"refractive_index_at_long_wavelengths": 1.71, "electronic_permittivity": 2.92, "refractive_index_at_589_nm": 1.73, "refractive_index_at_589_nm_by_polarisation": {"along a": 1.7, "along b": 1.79, "along c": 1.7}, "birefringence_at_long_wavelengths": 0.086, "birefringence_at_589_nm": 0.093, "abbe_number": 43, "onset_of_direct_absorption_at_1_per_μm_eV": 5.45, "onset_above_band_gap_eV": 0.05, "onset_of_direct_absorption_at_10_per_μm_eV": 5.69, "direct_absorption_at_589_nm_per_μm": 0, "efficiency_of_an_ideal_solar_cell_0.5_μm_thick_by_direct_absorption_percent": 0.0}, "structure": {"cell": {"a": 5.99, "b": 8.557, "c": 17.68}, "sites": [["Cs", "4a", 0.093, 0.0759, 0.4633], ["Cs", "4a", 0.1029, 0.7235, 0.6648], ["C", "4a", 0.0626, 0.5692, 0.3883], ["C", "4a", 0.2258, 0.8073, 0.1792], ["N", "4a", 0.0072, 0.5275, 0.315], ["N", "4a", 0.0169, 0.3604, 0.6635], ["N", "4a", 0.0195, 0.8673, 0.1985], ["N", "4a", 0.0519, 0.4739, 0.448], ["N", "4a", 0.0645, 0.7226, 0.8513], ["N", "4a", 0.0945, 0.1112, 0.658], ["N", "4a", 0.1058, 0.5678, 0.5069], ["N", "4a", 0.1186, 0.7157, 0.4073], ["N", "4a", 0.1456, 0.7089, 0.4829], ["N", "4a", 0.2334, 0.3469, 0.6832], ["H", "4a", 0.1136, 0.3051, 0.3222], ["H", "4a", 0.1023, 0.5766, 0.2732]], "relaxed_in": "r²SCAN+rVV10", "starting_structure": "a measured one from the Crystallography Open Database"}, "ground_state": {"method": "r²SCAN+rVV10", "program": "dft", "energy_above_hull_meV_per_atom": 172, "magnetic_order": "none"}, "notes_on_the_results": {"notes": ["Every transition is moved up by 1.07 eV, which makes the least direct gap 5.43 eV, as in HSE06. The band gap in HSE06 is 5.40 eV, and without phonons nothing is absorbed between the two.", "The transition across r²SCAN+rVV10's least direct gap, at a point near k = (0.12, 0.04, 0.08), is weak: its Kane energy 2|p|²/m is 0.01 eV, as a mean over polarisations (0.00 along a, 0.00 along b and 0.03 along c). The first transition at that point whose mean Kane energy is 1 eV or more lies 1.60 eV higher.", "The polarisations' onsets lie close together: their spread, from where one reaches 1 per μm to where all do, is 0.03 eV.", "Up to 12 eV, the mean ε₂, smoothed by 0.1 eV, has peaks of 2.2 at 5.9 eV, 3.6 at 7.6 eV, 3.6 at 8.9 eV and 2.1 at 11.7 eV.", "The onsets share the error of HSE06's gap. In our tests on crystals other than halides to which it gave 4 to 6 eV, HSE06 missed 14 measured band gaps by 0.4 eV on average, nearly always too narrow, and 28 edges of absorption by as much, either way."]}, "run_times": {"this_property": ["HSE06 single point with band energies (64 atoms, 8 k-points, bands at 6 k-points): 64 s on 32 vCPUs (AMD EPYC).", "r²SCAN+rVV10 single point with independent-particle optics (64 atoms, 24 k-points, 12-point k-mesh for the optics, 348 bands, k·p interpolation between the k-points): 76 s on 16 vCPUs (AMD EPYC).", "r²SCAN+rVV10 single point with independent-particle optics (64 atoms, 24 k-points, 1 k-point for the optics, 110 empty bands): 70 s on 16 vCPUs (AMD EPYC).", "Together these used 73 vCPU-minutes."]}}